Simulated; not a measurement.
{"formula": "SeIBr", "space_group": "Cm", "property": "electric field gradients and quadrupole couplings", "method": {"name": "r²SCAN+rVV10", "program": "dft", "known_error": "In our tests on 74 crystals, 83 quadrupole couplings of various elements lay typically 10% from the measured ones, and within 25% four times in five, though small ones can be far off."}, "notes": ["The gradients are for atoms at rest. Vzz is the tensor's principal value of largest size. A coupling is the size of eQVzz/h, for the isotope's tabulated quadrupole moment Q (Stone, IAEA, INDC(NDS)-0833, 2021). A site's number counts its element's sites in the structure's order.", "Spin–orbit coupling is left out, which can move the gradients at and beside I. In our tests it moved some heavy elements' by next to nothing, and Bi's in Bi₂Se₃ by over half."], "caution": "The crystal's structure or ground state is in some doubt; see the notes after the results.", "structure": {"cell": {"a": 8.494, "b": 7.924, "c": 6.516, "beta": 93.52}, "sites": [["Se", "2a", 0, 0, 0], ["Se", "2a", 0.1103, 0, 0.6781], ["I", "4b", 0.1392, 0.2441, 0.2144], ["Br", "2a", 0.3821, 0, 0.7698], ["Br", "2a", 0.7714, 0, 0.5034]], "relaxed_in": "r²SCAN+rVV10", "starting_structure": "a calculated one from the Open Quantum Materials Database"}, "values": {"sites": {"Se1": {"Vzz_1e21_V_per_m2": -24.7, "asymmetry": 0.43}, "Se2": {"Vzz_1e21_V_per_m2": -78.2, "asymmetry": 0.29}, "I": {"Vzz_1e21_V_per_m2": 140, "asymmetry": 0.07, "isotope": "127I", "quadrupole_coupling_size_MHz": 2332, "highest_NQR_line_MHz": 699}, "Br1": {"Vzz_1e21_V_per_m2": 72.6, "asymmetry": 0.09, "Vzz_axis": "towards a neighbouring Se", "isotope": "79Br", "quadrupole_coupling_size_MHz": 542, "highest_NQR_line_MHz": 271}, "Br2": {"Vzz_1e21_V_per_m2": -24.2, "asymmetry": 0.53, "Vzz_axis": "at 85° to its shortest bond (to I)", "isotope": "79Br", "quadrupole_coupling_size_MHz": 181, "highest_NQR_line_MHz": 94.3}}}, "ground_state": {"method": "r²SCAN+rVV10", "program": "dft", "energy_above_hull_meV_per_atom": 25, "magnetic_order": "none"}, "notes_on_the_results": {"notes": ["By Löwdin's projections, Br1's p orbital along the axis of Vzz holds 1.27 electrons, and the two across it 1.95 each on average; Br2's p orbital along the axis of Vzz holds 1.92 electrons, and the two across it 1.70 each on average. These counts move charge from anions to cations, so they compare only between sites with like neighbours, and to about 0.03 electron. In our tests such counts followed large changes of a gradient, but not always those of about 10%.", "The remaining notes are on the crystal's structure and ground state.", "The crystal's relaxation began in space group P1 with 6 atoms in the primitive cell, and ended within 0.03 Å of the higher symmetry of space group Cm.", "At its size, the gap in r²SCAN+rVV10 is typically 20 to 40% too narrow, by our tests, and can be under half the real one."]}, "run_times": {"this_property": ["r²SCAN+rVV10 single point with electric field gradients (6 atoms, 192 k-points): 14 s on 16 vCPUs (Intel Xeon).", "r²SCAN+rVV10 single point (6 atoms, 192 k-points): 20 s on 16 vCPUs (Intel Xeon).", "Together these used 9.1 vCPU-minutes."]}}